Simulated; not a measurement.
{"formula": "CsRb(BF4)2", "space_group": "R-3m", "property": "orbital make-up of the electronic states", "method": {"name": "r²SCAN, with Löwdin's projections of the states", "program": "our DFT code", "known_error": "In our tests on 61 crystals, our DFT code and VASP agreed within 0.05 eV on a centre and 1 point on a share nine times in ten, but another choice of orbitals often changes a share by 10 to 60% of itself, and typically moves a centre by 0.1 eV, or by 0.3 for an early metal's d and 0.7 for a metal's p."}, "notes": ["Our DFT code projects the states on free atoms' orbitals, made orthogonal by Löwdin's method, and our own script averages over energy, so counts and shares are approximate.", "A shell's centre is the mean energy of the middle 80% of its filled states, over all its element's atoms, and its marks are the means around their 10% and 90% points. Its count includes its share of the bonds, so a formally empty shell has one too.", "What a shell has below the lowest energy that is counted, as in the 2s bands of N, O and F, is left out, so its count can be short.", "Energies are from the valence-band top, and states are counted down to −12 eV, or −17 for Cs 5p and Rb 4p. A shell may have gaps between its marks, so its centre is a mean and needn't be a level. Weight in a distant band can pull a mark far out, and the centre too.", "The shares of the highest filled and the lowest empty state are means over any states that are degenerate with them. Those within 0.3 eV can differ, since a flatter band nearby can outweigh that state.", "The empty d shell of Cs isn't projected on, so the other atoms' shares take in part of that weight.", "These states are calculated without spin–orbit coupling, which would split Cs 5p and Rb 4p.", "The remaining notes are on the crystal's structure and ground state.", "The gap of a halide in r²SCAN is typically 25 to 35% too narrow, by our tests."], "caution": "Some of these results are doubtful; see the notes after them.", "values": {"filled_shells": {"Cs 5p": {"electrons_per_atom": 6.0, "centre_eV": -3.45, "lower_mark_eV": -4.0, "upper_mark_eV": -2.3}, "Rb 4p": {"electrons_per_atom": 6.0, "centre_eV": -5.89, "lower_mark_eV": -6.0, "upper_mark_eV": -5.1}, "B 2p": {"electrons_per_atom": 0.8, "centre_eV": -3.88, "lower_mark_eV": -4.1, "upper_mark_eV": -3.3}, "F 2p": {"electrons_per_atom": 5.6, "centre_eV": -1.65, "lower_mark_eV": -4.5, "upper_mark_eV": -0.1}}, "shares_within_0.3_eV_of_the_valence_band_top_percent": {"F 2p": 99, "the rest": 1}, "shares_within_0.3_eV_of_the_conduction_band_bottom_percent": {"F 2p": 1, "B 2p": 1, "the rest": 98}, "shares_of_the_highest_filled_state_percent": {"F 2p": 100}, "shares_of_the_lowest_empty_state_percent": {"the rest": 100}}, "structure": {"cell": {"a": 5.502, "c": 22.935}, "sites": [["Cs", "3a", 0, 0, 0], ["Rb", "3b", 0, 0, 0.5], ["B", "6c", 0, 0, 0.2407], ["F", "6c", 0, 0, 0.1796], ["F", "18h", 0.1386, 0.8614, 0.2614]], "relaxed_in": "r²SCAN", "starting_structure": "a calculated one, made by putting other elements into a structure from the Materials Project or the Crystallography Open Database and relaxing it with the learned potential PET-OMat"}, "ground_state": {"method": "r²SCAN", "program": "our DFT code", "energy_above_hull_meV_per_atom": 4, "magnetic_order": "none"}, "notes_on_the_results": {"notes": ["The highest energy at which Cs 5p holds most of the states is −3.20 eV, and the next band begins 1.45 eV above that. The highest energy at which Rb 4p holds most of the states is −5.85 eV, and the next band begins 0.30 eV above that.", "The rest of the states lies in shells that aren't named, such as most elements' outer s, or in no orbital, as between the atoms. At the conduction-band bottom it is so large that the named shells are a poor description. Most metals' empty p shells aren't projected on, so their neighbours' counts and shares take in part of that weight."]}, "run_times": {"this_property": ["Our DFT code, r²SCAN single point with density of states (12 atoms, 6×6×6 k-mesh, 12×12×12 k-mesh for the density of states): 24 s on 16 vCPUs (Intel Xeon)."]}}